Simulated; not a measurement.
{"formula": "Fe5Pd6Pt", "space_group": "Immm", "property": "plasma frequency and Fermi velocity", "method": {"name": "r²SCAN", "program": "The DFT code and BoltzTraP2 26.3.1", "known_error": "In our tests on 28 metals, its plasma frequencies missed the measured ones by 13% in the median and were mostly too high, most of all in the magnets Fe and FeSn, at 1.7 and 2.6 times the measured."}, "notes": ["BoltzTraP2 interpolated the bands from 1319 irreducible k-points. The sums over the Fermi surface are at 300 K, without spin–orbit coupling. The plasma frequency is Drude's, unscreened. All electrons are taken to have one mean free path λ, which isn't calculated. Correlations that make electrons heavier are left out.", "These are the figures of the magnetic order that is given, and can change much with that order.", "The remaining notes are on the crystal's structure and ground state.", "r²SCAN puts the magnetic metals Cr, Fe and Co too low in energy beside many of their compounds, so one that has been made can seem unstable, most of all where that element is among its competing phases.", "r²SCAN can give a metal moments that are too large, or that the real one lacks, and can choose the wrong order."], "structure": {"cell": {"a": 3.826, "b": 7.603, "c": 11.532}, "sites": [["Fe", "2a", 0, 0, 0], ["Fe", "4i", 0, 0, 0.335], ["Fe", "4j", 0.5, 0, 0.1711], ["Pd", "4h", 0, 0.2644, 0.5], ["Pd", "8l", 0, 0.2438, 0.1676], ["Pt", "2d", 0.5, 0, 0.5]], "relaxed_in": "r²SCAN", "starting_structure": "a calculated one from the Alexandria database"}, "values": {"plasma_frequency_eV": 5.03, "rms_fermi_velocity_1e5_m_per_s": 4.79, "resistivity_times_mean_free_path_1e-16_ohm_m2": 12.9, "lowest_plasma_frequency_eV": 4.92, "highest_plasma_frequency_eV": 5.15, "resistivity_times_mean_free_path_along_best_axis_1e-16_ohm_m2": 10.7, "resistivity_times_mean_free_path_along_worst_axis_1e-16_ohm_m2": 14.4, "spin_polarisation_of_current_percent": 70}, "ground_state": {"method": "r²SCAN", "program": "dft", "energy_above_hull_meV_per_atom": 32, "magnetic_order": "ferromagnetic"}, "notes_on_the_results": {"notes": ["The plasma frequency is 5.15 eV along a, 5.01 along b and 4.92 along c, with a root mean square of 5.03.", "The resistivity times λ is 10.7 × 10⁻¹⁶ Ω m² along a, 14.3 along c and 14.4 along b, with a harmonic mean of 12.9.", "The mean plasma frequency is 4.63 eV for the majority spin and 1.96 eV for the minority spin, which add in squares. In these sums the two spins have 0.13 and 0.46 states per eV and atom, with root-mean-square velocities of 9.36 and 2.12 × 10⁵ m/s. With one relaxation time, the current's spin polarisation is 70%, in favour of the majority spin."]}, "run_times": {"this_property": ["r²SCAN single point with band energies, 15 runs (12 atoms, 540 k-points, spin-polarised): from 22 s (bands at 160 k-points) to 68 s (bands at 264 k-points) on 16 vCPUs, summing to 10 min.", "BoltzTraP2, band interpolation and Boltzmann transport, 4 runs (12 atoms): from 58 s (16 bands, 78 irreducible k-points) to 84 s (15 bands, 1,319 irreducible k-points) on 4 vCPUs (AMD EPYC), summing to 4.6 min.", "Together these used 3.0 vCPU-hours."]}}